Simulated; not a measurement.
{"fragment": "CH3NH", "formula": "CH4N", "face": "Mo(321)", "about": "Part of a network of reactions for the thermal atomic layer deposition of Mo on itself. The slab was cut from the crystal at rev-vdW-DF2's lattice (a = 3.149 Å), and is 8.2 Å thick, with its lowest 45% of atoms held. It has narrow (110) terraces, between close-packed steps. In rev-vdW-DF2's tests of this slab with Cl, CO and an adatom, a finer k-mesh than the energies' moved an energy of adsorption by up to 0.02 eV (0.9%), a wider cell (where the site was the same) by 0.010 eV (0.5%), and more held layers by 0.007 eV (0.4%), where the percentages are of those energies' mean size.", "method": "Plane-wave PAW DFT. rev-vdW-DF2 made the structures and vibrations, from starts that learned potentials proposed, and r²SCAN+rVV10, optB88-vdW and RPBE are single points on those structures. optB88-vdW is close kin to rev-vdW-DF2, so their agreement shows little, and RPBE has no dispersion, so it binds large fragments too weakly. A star marks what is adsorbed. Each fragment is alone in its cell on a clean face, where a film that grows is crowded and rough. Energies are electronic, with no zero-point energy unless they say so. The slab is Mo66, with its lowest 30 atoms held, in a cell of 1.11 nm² by 25 Å, with a dipole correction. Its k-mesh is 2×2 shifted for structures and 3×3 for energies, which are extrapolated from a Gaussian smearing of 0.2 eV. Each energy had a search for lower electronic states. rev-vdW-DF2's also tested for a magnet, and the other methods have spin only where it found one. Free molecules and solids were relaxed in rev-vdW-DF2 too, in cells and meshes of their own, and each method has one cutoff for them and the slab. Atoms count as bonded within 1.22 times the sum of their covalent radii plus 0.1 Å, and hollows of different stacking aren't told apart. Wavenumbers are with the slab held still, so by the reduced mass the stretch of a bond to one of its atoms is too low, by up to about half where that atom is much the lighter.", "search": "The learned potential PET-MAD relaxed 40 starts, which were made by docking it at random sites. It then tried 16 changes to the lowest. Another learned potential relaxed 96 more starts. DFT relaxed 2 of the proposed structures.", "known_errors": ["Against 9 binding energies of H, O and small molecules on Ru, Rh and Ir, derived from measurements, the mean absolute error was 0.33 eV (29% of the mean size) in rev-vdW-DF2, 0.49 (43%) in r²SCAN+rVV10, 0.33 (29%) in optB88-vdW and 0.29 (25%) in RPBE. In rev-vdW-DF2, all of them were too strong. RPBE's error is mostly that of NH₃ and two alkanes, which it binds too weakly or not at all. In rev-vdW-DF2, 7 differences between them of over 0.2 eV (0.61 on average) were 25% off, and 100% had the right sign. So rev-vdW-DF2 missed our pass mark (0.2 eV and 25%, with differences under 50% off and 85% right in sign). Trends between faces are barely tested. No measured case had a halogen, a precursor or a large ligand, or was on Mo or a compound.", "A random 75 early fragments were searched again, about three times as hard and from another seed. In rev-vdW-DF2 that found a state over 0.1 eV lower (3% of a mean formation energy) in 6 of them, by at most 0.8 eV. The larger ones among them had had about 50 to 65 starts on PET-MAD, where later ones have 112."], "formation_energy_eV": {"reaction": "CH4(g) + NH3(g) → CH3NH* + 1.5 H2(g)", "rev-vdW-DF2": -0.81, "r²SCAN+rVV10": -0.84, "optB88-vdW": -0.86, "RPBE": -0.11, "range": "0.75 eV, 115% of their mean size (0.05 eV without RPBE)", "signs": "agree"}, "in_rev-vdW-DF2": {"bonded": "N to 2 Mo", "bonds_to_the_slab_Å": {"N5–Mo(s)": [2.14, 2.16]}, "own_bonds_Å": {"C1–H2": 1.1, "C1–H3": 1.1, "C1–H4": 1.1, "C1–N5": 1.48, "N5–H6": 1.03}, "bader_charge_e": -0.5, "bader_charges_e": {"C1": 0.3, "H2": 0.0, "H3": 0.02, "H4": 0.01, "N5": -1.17, "H6": 0.35}, "work_function_eV": {"clean": 4.45, "with_it": 4.07}, "d_band_centre_of_the_bonded_atoms_when_clean_eV": -0.15, "largest_move_of_a_slab_atom_Å": 0.1, "wavenumbers_cm-1": "82 117 141 226 333 424 691 990 1012 1092 1290 1393 1436 1443 2909 2968 2998 3339", "structure_Å": "C1 0.00 0.00 2.59; H2 -0.65 0.64 3.21; H3 0.63 0.65 1.96; H4 0.66 -0.58 3.25; N5 -0.80 -0.90 1.72; H6 -1.38 -1.51 2.30; Mo(s) -1.95 -0.05 0.09; Mo(s) 0.04 -1.98 0.07"}, "run_times": ["a search for a fragment's poses with the learned potential PET-MAD (72 atoms): 129 s on 16 vCPUs (Intel Xeon).", "relaxations with a learned potential, and not DFT (72 atoms): 13 s on one shared H100.", "rev-vdW-DF2 relaxation of a slab, 3 runs (66 to 72 atoms): 29 to 141 s each on 16 vCPUs (AMD EPYC).", "rev-vdW-DF2 single point on a slab, with a search for lower electronic states, 3 runs (66 to 72 atoms): 16 to 300 s each on 16 vCPUs (AMD EPYC).", "r²SCAN+rVV10 single point on a slab, with a search for lower electronic states, 2 runs (66 to 72 atoms): 117 to 505 s each on 16 vCPUs (AMD EPYC, Intel Xeon).", "optB88-vdW single point on a slab, with a search for lower electronic states, 2 runs (66 to 72 atoms): 36 to 75 s each on 16 vCPUs (AMD EPYC).", "RPBE single point on a slab, with a search for lower electronic states, 2 runs (66 to 72 atoms): 34 to 46 s each on 16 vCPUs (AMD EPYC).", "rev-vdW-DF2 force constants of an adsorbate by finite differences in the DFT code (72 atoms): 790 s on 16 vCPUs (AMD EPYC)."]}